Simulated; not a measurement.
{"material": "amorphous SiO₂/largely crystalline HfO₂ with an oxide layer of 75% Nb and 25% Te", "family": "dipole layers between amorphous silica and largely crystalline hafnia", "design": {"dopant": "Te", "codopant": "Nb", "share": 75}, "added_cations_1e14_per_cm2": {"Nb": 5.44, "Te": 1.81}, "method": "Learned potentials made this structure. NEP89 quenched the two films, and PET-MAD relaxed them, and then, with every mass set to 25 u, melted the middle of the stack at 5000 K, held it at 3200 K for 4.5 ps, cooled it to 1400 K in 9 ps and then to 100 K, and relaxed it. r²SCAN at 500 eV (PAW, Γ point, dipole correction) then relaxed it for up to 12 steps, towards 0.12 eV/Å. Atoms tagged 0 stayed where the potentials put them, and those tagged 2 moved as one body. The undoped stacks' and crystalline oxides' values were calculated beforehand in the DFT code, with the same PAW files. A threshold shift is the vacuum step of a blank, which is the same stack with a layer of HfO₂, less this stack's.", "check_against_measurements": "This method missed its check: for six elements, differences between mean shifts were 0.32 V off, where 0.25 was allowed and predicting no change gives 0.44. That supports a large change's direction, and not its size. The other quantities are unchecked. No measured shift was compared for Nb. No measured shift was compared for Te.", "limits": "There is no silicon channel, gate metal or fixed charge, and the layer was put at the interface by hand. The potentials have no explicit long-range electrostatics. PET-MAD's energies favour large dipoles more than r²SCAN's do, so it probably exaggerates differences between layers. The slab's free faces can set its gap. The melt's height is fixed by an assumed volume for each oxide, which the added thickness mostly repeats.", "note": "This is one small glass. Its step scatters from glass to glass by 0.6 to 1.2 V, depending on the layer, so only the mean of many is a prediction. A state's shares are as the DFT code divides it among the atoms, and another division would give other shares.", "zero_of_the_shifts": "The blank only adds HfO₂ to HfO₂, which should shift nothing, yet its vacuum step lies 0.26 ± 0.05 V from that of the stack with no layer, for an unknown cause. So the zero of these shifts is unsure by about that much, and those from the blank were mostly more negative than the measured ones.", "threshold_shift_of_all_cells_V": {"mean": -0.487, "standard_error": 0.064, "cells": 126, "mean_from_the_stack_with_no_layer": -0.21}, "r2SCAN": {"vacuum_step_hafnia_less_silica_eV": -1.332, "slab_gap_eV": 3.37, "highest_filled_state_shares": {"O": 0.95, "Si": 0.0, "Hf": 0.05, "Nb": 0.0, "Te": 0.0}, "lowest_empty_state_shares": {"O": 0.37, "Si": 0.0, "Hf": 0.04, "Nb": 0.33, "Te": 0.25}, "threshold_shift_V": -0.286, "largest_force_left_eV_per_angstrom": 0.087, "dopants": {"Nb": {"effective_coordination_number": 4.94, "oxygen_bond_angstrom": 1.932, "share_of_its_oxygens_on_Si": 0.15, "share_of_its_oxygens_on_Hf": 0.58}, "Te": {"effective_coordination_number": 3.32, "oxygen_bond_angstrom": 1.936, "share_of_its_oxygens_on_Si": 0.2, "share_of_its_oxygens_on_Hf": 0.2}}, "Si_O_Si_bridges": 45, "oxygens_on_one_Si": 6, "O_O_bonds": 0}, "structure_from_the_learned_potentials": {"cell_angstrom": [10.5, 10.5, 30.0], "elements": "O O O O O O Si Si O Si Si O Si Si O O O Si O O O O O Si O Si O O O O O O Si O O Si Si Si O Si O O O O Si O O O Si O O Si Si Si O Si O O O Si O Si O O O Si O O O Si O O O Hf O Hf O O Hf O O O O O Hf Hf O O O O O O Hf O Hf O O O O Hf O O O O O O Hf Hf Hf Hf O O Hf O O O Hf Hf O O O Hf O O O Hf Hf Hf O Hf O O O Hf Hf O O Hf O O O O O Hf O O Nb O Te O Te Nb O O Nb O O O Nb O O O Nb O O O O Nb O O O", "tags": "010010110101110000001111100001100101110110010101000011100010001111111111211221122212122212112112111122211112121122222122212122222121121112112111111111111111111111111111111", "positions_angstrom": [[6.141, 8.973, 7.456], [8.223, 5.506, 12.712], [9.391, 1.949, 9.216], [10.166, 5.298, 6.41], [1.111, 7.804, 9.976], [6.963, 2.756, 8.569], [8.329, 3.212, 9.329], [0.985, 10.021, 12.928], [1.742, 6.793, 5.638], [4.667, 8.756, 10.579], [8.683, 5.002, 7.016], [8.545, 0.064, 11.265], [8.563, 3.939, 12.292], [3.714, 9.34, 13.334], [5.403, 3.307, 6.611], [3.148, 7.397, 7.815], [1.824, 9.548, 8.139], [3.17, 6.574, 6.41], [3.683, 3.306, 8.589], [4.172, 9.455, 9.205], [5.996, 9.565, 11.07], [10.316, 3.982, 17.381], [9.25, 7.116, 10.848], [3.472, 3.518, 10.255], [4.681, 7.204, 10.18], [0.199, 6.823, 6.16], [8.494, 9.266, 6.732], [4.538, 7.1, 5.682], [6.724, 8.22, 5.161], [3.674, 2.016, 10.851], [5.364, 2.442, 13.975], [7.877, 6.436, 6.795], [0.592, 8.653, 8.726], [2.081, 4.064, 10.992], [10.077, 9.801, 9.21], [9.001, 0.384, 9.715], [0.259, 7.487, 11.294], [7.292, 9.801, 12.041], [7.638, 0.006, 8.97], [7.924, 6.779, 11.713], [6.979, 0.31, 13.302], [3.407, 5.007, 6.662], [8.854, 4.558, 8.59], [0.939, 6.219, 11.96], [5.357, 8.448, 6.099], [3.386, 2.544, 21.005], [4.016, 9.436, 6.441], [4.076, 0.38, 12.969], [8.147, 7.855, 5.95], [7.968, 3.675, 6.331], [6.979, 1.038, 6.623], [7.304, 10.127, 7.444], [3.06, 1.39, 12.206], [5.402, 5.797, 10.049], [4.902, 0.175, 16.168], [4.506, 4.257, 7.577], [0.11, 7.644, 7.562], [5.345, 5.358, 8.491], [7.592, 8.211, 12.472], [3.329, 9.028, 7.89], [9.567, 7.525, 5.182], [6.842, 2.643, 6.959], [7.951, 3.576, 10.836], [7.858, 2.854, 13.246], [3.675, 8.653, 11.87], [6.878, 1.808, 14.017], [4.616, 4.569, 10.783], [0.091, 0.411, 13.97], [6.85, 6.16, 10.672], [1.089, 4.63, 12.191], [6.729, 8.932, 17.263], [1.688, 0.548, 11.879], [10.377, 3.594, 24.837], [3.226, 9.243, 19.409], [5.084, 3.042, 19.134], [10.376, 10.285, 23.312], [5.126, 9.166, 23.025], [8.681, 5.261, 19.287], [5.24, 6.872, 20.675], [5.125, 6.444, 22.825], [5.126, 3.915, 23.015], [6.874, 3.595, 24.835], [9.579, 3.669, 15.088], [8.626, 9.17, 23.019], [5.086, 1.471, 20.676], [6.876, 5.033, 23.306], [10.378, 6.401, 24.777], [10.374, 1.151, 24.789], [6.88, 2.606, 20.898], [1.625, 9.165, 23.02], [10.373, 5.292, 21.202], [3.445, 5.289, 21.081], [1.625, 7.692, 24.409], [3.383, 0.002, 21.139], [3.202, 4.029, 19.504], [8.627, 3.92, 23.023], [6.672, 0.868, 18.531], [3.614, 8.663, 17.37], [9.702, 8.881, 15.161], [7.13, 9.281, 19.294], [5.133, 1.194, 22.828], [8.626, 6.447, 22.823], [3.373, 8.841, 24.839], [6.823, 0.054, 21.055], [3.377, 7.766, 20.868], [1.524, 8.054, 19.252], [6.951, 4.118, 19.49], [1.626, 2.446, 24.414], [8.668, 6.641, 20.739], [5.125, 7.694, 24.412], [2.096, 3.24, 15.848], [8.903, 10.448, 19.288], [10.378, 5.031, 23.306], [3.376, 6.398, 24.781], [1.63, 6.442, 22.823], [10.374, 8.842, 24.836], [3.376, 10.279, 23.311], [8.634, 2.813, 16.78], [6.875, 6.401, 24.78], [6.876, 8.843, 24.838], [8.627, 1.199, 22.828], [1.627, 1.408, 20.707], [1.628, 3.912, 23.019], [5.579, 6.737, 16.333], [3.377, 3.592, 24.836], [3.377, 5.031, 23.306], [8.625, 7.697, 24.408], [5.127, 2.447, 24.41], [3.378, 1.15, 24.78], [8.559, 1.419, 20.658], [1.622, 1.192, 22.831], [7.027, 7.853, 20.87], [5.191, 8.63, 19.469], [6.876, 10.285, 23.313], [10.401, 4.014, 19.46], [10.425, 10.49, 21.211], [1.516, 5.3, 19.29], [8.626, 2.447, 24.414], [4.079, 0.68, 18.817], [10.303, 2.511, 20.879], [6.88, 1.152, 24.788], [3.543, 4.98, 17.691], [6.872, 5.331, 21.179], [1.642, 6.649, 20.743], [8.817, 7.988, 19.11], [2.774, 2.577, 13.263], [3.798, 3.237, 14.765], [8.602, 2.744, 18.926], [9.447, 7.592, 16.575], [7.267, 1.839, 15.604], [0.373, 10.369, 15.845], [0.648, 4.442, 15.596], [5.61, 5.704, 18.981], [9.706, 1.091, 16.595], [5.241, 1.361, 17.495], [4.68, 8.66, 14.424], [10.437, 8.958, 17.489], [1.404, 4.691, 13.809], [5.191, 5.039, 16.949], [6.954, 4.119, 17.298], [4.356, 4.939, 14.981], [10.177, 3.824, 12.103], [10.436, 9.217, 19.656], [4.702, 2.945, 16.508], [0.207, 8.809, 12.23], [1.644, 2.798, 19.19], [2.163, 9.345, 13.868], [5.104, 8.636, 16.34], [0.338, 6.397, 16.037], [10.377, 7.863, 21.058], [1.444, 10.493, 19.228]]}, "structure_after_r2SCAN": {"cell_angstrom": [10.5, 10.5, 30.0], "elements": "O O O O O O Si Si O Si Si O Si Si O O O Si O O O O O Si O Si O O O O O O Si O O Si Si Si O Si O O O O Si O O O Si O O Si Si Si O Si O O O Si O Si O O O Si O O O Si O O O Hf O Hf O O Hf O O O O O Hf Hf O O O O O O Hf O Hf O O O O Hf O O O O O O Hf Hf Hf Hf O O Hf O O O Hf Hf O O O Hf O O O Hf Hf Hf O Hf O O O Hf Hf O O Hf O O O O O Hf O O Nb O Te O Te Nb O O Nb O O O Nb O O O Nb O O O O Nb O O O", "tags": "010010110101110000001111100001100101110110010101000011100010001111111111211221122212122212112112111122211112121122222122212122222121121112112111111111111111111111111111111", "positions_angstrom": [[6.141, 8.973, 7.456], [8.26, 5.372, 12.734], [9.391, 1.949, 9.216], [10.166, 5.298, 6.41], [1.154, 7.769, 9.931], [6.963, 2.756, 8.569], [8.334, 3.206, 9.327], [1.188, 9.917, 12.897], [1.742, 6.793, 5.638], [4.75, 8.725, 10.532], [8.683, 5.002, 7.016], [8.607, 0.012, 11.242], [8.685, 3.835, 12.279], [3.904, 9.205, 13.303], [5.403, 3.307, 6.611], [3.148, 7.397, 7.815], [1.824, 9.548, 8.139], [3.17, 6.574, 6.41], [3.683, 3.306, 8.589], [4.172, 9.455, 9.205], [6.086, 9.506, 11.051], [10.749, 3.649, 17.327], [9.398, 6.932, 10.903], [3.582, 3.447, 10.253], [4.814, 7.183, 10.139], [0.199, 6.823, 6.16], [8.494, 9.266, 6.732], [4.538, 7.1, 5.682], [6.724, 8.22, 5.161], [3.856, 1.943, 10.823], [5.7, 2.278, 13.899], [7.877, 6.436, 6.795], [0.592, 8.653, 8.726], [2.187, 3.958, 10.969], [10.077, 9.801, 9.21], [9.01, 0.385, 9.701], [0.395, 7.403, 11.288], [7.402, 9.683, 12.008], [7.638, 0.006, 8.97], [8.026, 6.64, 11.706], [7.181, 0.11, 13.335], [3.407, 5.007, 6.662], [8.854, 4.558, 8.59], [1.167, 6.18, 11.951], [5.357, 8.448, 6.099], [3.896, 2.224, 20.892], [4.016, 9.436, 6.441], [4.264, 0.263, 12.99], [8.147, 7.855, 5.95], [7.968, 3.675, 6.331], [6.979, 1.038, 6.623], [7.304, 10.127, 7.444], [3.287, 1.297, 12.194], [5.485, 5.751, 10.049], [5.374, -0.104, 16.081], [4.506, 4.257, 7.577], [0.11, 7.644, 7.562], [5.345, 5.358, 8.491], [7.698, 8.095, 12.406], [3.329, 9.028, 7.89], [9.567, 7.525, 5.182], [6.842, 2.643, 6.959], [7.984, 3.504, 10.854], [8.176, 2.646, 13.239], [3.763, 8.592, 11.817], [7.178, 1.613, 14.007], [4.713, 4.518, 10.786], [0.333, 0.275, 13.99], [6.956, 6.067, 10.638], [1.223, 4.576, 12.146], [7.183, 8.676, 17.145], [1.9, 0.472, 11.885], [10.895, 3.264, 24.726], [3.744, 8.931, 19.304], [5.586, 2.743, 19.022], [10.893, 9.955, 23.2], [5.644, 8.836, 22.913], [9.178, 4.948, 19.18], [5.755, 6.574, 20.582], [5.643, 6.114, 22.714], [5.644, 3.585, 22.904], [7.392, 3.265, 24.723], [9.893, 3.438, 15.064], [9.143, 8.84, 22.907], [5.594, 1.149, 20.557], [7.394, 4.703, 23.194], [10.896, 6.071, 24.665], [10.891, 0.821, 24.677], [7.359, 2.301, 20.823], [2.143, 8.835, 22.908], [10.878, 4.968, 21.094], [3.96, 4.968, 20.964], [2.143, 7.362, 24.297], [3.893, -0.317, 21.023], [3.693, 3.706, 19.4], [9.144, 3.59, 22.911], [7.18, 0.599, 18.439], [4.134, 8.337, 17.271], [10.08, 8.652, 15.158], [7.617, 8.98, 19.162], [5.651, 0.864, 22.716], [9.144, 6.117, 22.711], [3.891, 8.511, 24.728], [7.309, -0.257, 20.938], [3.882, 7.447, 20.762], [2.038, 7.734, 19.143], [7.441, 3.811, 19.407], [2.144, 2.116, 24.302], [9.173, 6.319, 20.627], [5.643, 7.364, 24.3], [2.466, 3.099, 15.789], [9.393, 10.119, 19.236], [10.896, 4.701, 23.194], [3.894, 6.068, 24.669], [2.148, 6.112, 22.711], [10.892, 8.512, 24.724], [3.894, 9.949, 23.199], [9.048, 2.529, 16.721], [7.393, 6.071, 24.668], [7.394, 8.513, 24.726], [9.145, 0.87, 22.716], [2.142, 1.082, 20.597], [2.146, 3.583, 22.907], [6.111, 6.477, 16.194], [3.895, 3.262, 24.724], [3.895, 4.701, 23.194], [9.143, 7.367, 24.296], [5.645, 2.117, 24.298], [3.896, 0.82, 24.669], [9.03, 1.113, 20.562], [2.14, 0.863, 22.719], [7.56, 7.551, 20.744], [5.697, 8.324, 19.398], [7.394, 9.955, 23.201], [10.895, 3.679, 19.384], [10.983, 10.147, 21.104], [2.012, 4.966, 19.196], [9.144, 2.117, 24.303], [4.619, 0.364, 18.693], [10.804, 2.164, 20.781], [7.398, 0.822, 24.676], [4.045, 4.771, 17.638], [7.377, 5.027, 21.077], [2.156, 6.327, 20.63], [9.326, 7.652, 18.945], [3.081, 2.516, 13.225], [4.166, 3.076, 14.723], [9.071, 2.446, 18.878], [9.811, 7.367, 16.588], [7.567, 1.596, 15.596], [0.732, 10.133, 15.799], [0.977, 4.232, 15.564], [6.137, 5.429, 18.878], [10.022, 0.77, 16.593], [5.77, 1.113, 17.362], [4.903, 8.462, 14.32], [10.915, 8.694, 17.418], [1.564, 4.537, 13.744], [5.675, 4.801, 16.881], [7.406, 3.819, 17.22], [4.734, 4.764, 14.928], [10.285, 3.834, 12.007], [10.961, 8.908, 19.557], [5.08, 2.71, 16.444], [0.35, 8.747, 12.193], [2.142, 2.468, 19.084], [2.352, 9.198, 13.837], [5.559, 8.359, 16.185], [0.694, 6.155, 16.092], [10.872, 7.54, 20.937], [1.961, 10.18, 19.105]]}, "run_times": ["melt and quench of 2 cells with the learned potential PET-MAD, 64 runs (171 atoms): 3,088 to 7,959 s each on 4 vCPUs (AMD EPYC, Intel Xeon).", "r²SCAN relaxation, 128 runs (171 atoms): 127 to 1,144 s each on 16 vCPUs (AMD EPYC, Intel Xeon).", "HSE06 single point, 4 runs (171 atoms): 452 to 833 s each on 16 vCPUs (AMD EPYC, Intel Xeon)."]}